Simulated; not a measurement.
{"formula": "C12H9BrCl3NO", "space_group": "P-1", "property": "Bader charges", "method": {"name": "r²SCAN+rVV10, with Bader's analysis of the density", "program": "our DFT code", "known_error": "In our tests on over 100 crystals, our DFT code's and VASP's mean charges of an element differed by 0.01 e in the median, and by about 0.3 e at most, in perchlorates, where our DFT code's match a calculation with all the electrons."}, "notes": ["Sites are numbered by element in the order of the structure's list, and are given only where an element's atoms differ by 0.05 e or more.", "A Bader charge is not an oxidation state: in a salt it's usually smaller, and in an alloy it also counts how the atoms share the space.", "Our own script averages the atoms' charges, and gives any maximum of the density on a bond between two like atoms of a non-metal or metalloid to those atoms.", "The remaining notes are on the crystal's structure and ground state.", "In a crystal of molecules, the gap in r²SCAN+rVV10 was typically 35 to 45% narrower than by G₀W₀ in our tests."], "values": {"mean_charges_e": {"C": 0.1, "H": 0.22, "O": -1.23, "N": -1.21, "Br": -0.12, "Cl": -0.22}, "charges_of_unlike_sites_e": {"C1": 0.37, "C2": -0.03, "C3": 0.02, "C4": -0.01, "C5": 0.6, "C6": 0.04, "C7": -0.12, "C8": 0.01, "C9": 0.04, "C10": 0.09, "C11": 0.09, "C12": 0.14, "H1": 0.62, "H2": 0.07, "H3": 0.09, "H4": 0.09, "H5": 0.06, "H6": 0.45, "H7": 0.1, "H8": 0.42, "H9": 0.07}, "mean_basin_volumes_Å3": {"C": 9.9, "H": 5.4, "O": 16.2, "N": 15.2, "Br": 37.2, "Cl": 29.3}}, "structure": {"cell": {"a": 6.91, "b": 9.262, "c": 11.02, "alpha": 83.46, "beta": 78.85, "gamma": 76.89}, "sites": [["C", "2i", 0.041, 0.101, 0.2206], ["C", "2i", 0.0558, 0.2155, 0.1274], ["C", "2i", 0.0744, 0.7538, 0.9582], ["C", "2i", 0.104, 0.9838, 0.7739], ["C", "2i", 0.1452, 0.6618, 0.4837], ["C", "2i", 0.1472, 0.5814, 0.5985], ["C", "2i", 0.2171, 0.8397, 0.9509], ["C", "2i", 0.2324, 0.9552, 0.8602], ["C", "2i", 0.2443, 0.5934, 0.3759], ["C", "2i", 0.2457, 0.4335, 0.604], ["C", "2i", 0.3429, 0.4459, 0.3836], ["C", "2i", 0.3457, 0.3621, 0.4974], ["H", "2i", 0.027, 0.1595, 0.4456], ["H", "2i", 0.0648, 0.6637, 0.0294], ["H", "2i", 0.074, 0.6326, 0.6836], ["H", "2i", 0.1158, 0.0729, 0.7018], ["H", "2i", 0.1695, 0.2811, 0.1215], ["H", "2i", 0.1846, 0.97, 0.351], ["H", "2i", 0.2429, 0.6553, 0.2865], ["H", "2i", 0.2937, 0.111, 0.2866], ["H", "2i", 0.3439, 0.0218, 0.8563], ["O", "2i", 0.0502, 0.805, 0.4723], ["N", "2i", 0.1616, 0.0767, 0.3135], ["Br", "2i", 0.4016, 0.7933, 0.0647], ["Cl", "2i", 0.2397, 0.3378, 0.7481], ["Cl", "2i", 0.4641, 0.365, 0.248], ["Cl", "2i", 0.4667, 0.1781, 0.5055]], "relaxed_in": "r²SCAN+rVV10", "starting_structure": "a measured one from the Crystallography Open Database"}, "ground_state": {"method": "r²SCAN+rVV10", "program": "our DFT code", "energy_above_hull_meV_per_atom": 266, "magnetic_order": "none"}, "notes_on_the_results": {"notes": ["The basins leave out 3% of the cell, where the density is under 0.001 electrons per bohr³."]}, "run_times": {"this_property": ["Our DFT code, r²SCAN+rVV10 single point with Bader charges (54 atoms, 72 k-points): 54 s on 16 vCPUs (Intel Xeon)."]}}